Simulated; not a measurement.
{"formula": "AgAlSiTe4", "space_group": "I-4", "property": "spin–orbit splittings at the band edges", "method": {"name": "r²SCAN with spin–orbit coupling", "program": "dft", "known_error": "In our tests on 11 semiconductors with no atom heavier than tellurium, r²SCAN's split-off energies were typically 5% under the measured ones (in Carrier and Wei, arXiv:cond-mat/0403409), while its gaps are usually too narrow, and its spin splittings have had only one test against measurement (Sakano et al., arXiv:1205.3005)."}, "notes": ["The bands, and so the gap, were made self-consistent with spin–orbit coupling, with no atom moved.", "Coordinates of k are in the reciprocal axes of the conventional cell.", "The remaining notes are on the crystal's structure and ground state.", "r²SCAN+rVV10 puts Cu's and Ag's filled d levels too high, so such a compound's gap is typically 0.6 to 1.1 eV too narrow, and can close.", "With spin–orbit coupling a gap in r²SCAN+rVV10 is usually too narrow, so it needn't be nearer the real one than the gap without."], "structure": {"cell": {"a": 6.102, "c": 11.409}, "sites": [["Ag", "2a", 0, 0, 0], ["Al", "2c", 0, 0.5, 0.25], ["Si", "2b", 0, 0, 0.5], ["Te", "8g", 0.2169, 0.2472, 0.6352]], "relaxed_in": "r²SCAN+rVV10", "starting_structure": "a calculated one, made by putting other elements into a structure from the Materials Project or the Crystallography Open Database and relaxing it with the learned potential PET-OMat"}, "values": {"r²SCAN_gap_without_the_coupling_eV": 1.4, "r²SCAN_gap_with_the_coupling_eV": 1.17, "valence_top_at": "Γ", "conduction_bottom_at": "zone-boundary point k = (0, 0, 1)", "valence_split_off_energy_eV": 0.71, "valence_spin_splitting_meV": 0, "valence_spin_splitting_coefficient_α_eV_Å": 0.06, "conduction_spin_splitting_meV": 0, "conduction_spin_splitting_coefficient_α_eV_Å": 0.06}, "ground_state": {"method": "r²SCAN+rVV10", "program": "dft", "energy_above_hull_meV_per_atom": 0, "magnetic_order": "none"}, "notes_on_the_results": {"notes": ["Without the coupling, the valence edge at Γ has three levels within 144 meV. With it, the second pair of levels there lies 112 meV lower than the first, and the third 774 meV lower. That fits one threefold level which the crystal field has split, with a split-off energy of 708 meV, though the levels' orbitals weren't examined.", "Without the coupling, the conduction edge isn't a threefold level that lies clear of the other bands, so it gets no split-off energy.", "Spins at the valence edge: the band's two branches lie within 1 meV of each other. Near Γ they part by 2αk, with a linear coefficient α of 0.06 eV Å across [0 0 1] and next to nothing along it. The two branches carry next to no spin.", "Spins at the conduction edge: the band's two branches lie within 1 meV of each other. Near the zone-boundary point k = (0, 0, 1) they part by 2αk, with a linear coefficient α of 0.06 eV Å across [0 0 1] and next to nothing along it. The spins turn the opposite way to k as k goes round the point, in Dresselhaus's pattern. Their component along any one axis makes up at most 50% of their squared length, with each direction of k weighted by its splitting squared. Rashba's pattern makes up 0% of the spins' squared length, with the same weights."]}, "run_times": {"this_property": ["r²SCAN single point, 2 runs (7 atoms): 11 s (4×4×4 k-mesh) and 13 s (200 k-points) on 4 vCPUs (AMD EPYC).", "r²SCAN single point with band energies, 2 runs (7 atoms, 4×4×4 k-mesh): 15 s (bands at 37 k-points) and 17 s (bands at 62 k-points) on 4 vCPUs (AMD EPYC).", "r²SCAN+SOC single point with band energies (7 atoms, 4×4×4 k-mesh, with a search for the band edges over many further k-points): 17 s on 16 vCPUs (AMD EPYC).", "Together these used 8.3 vCPU-minutes."]}}